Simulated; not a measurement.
{"formula": "RuAsTe", "space_group": "P2_1/c", "property": "point defect", "of": {"defect": "I on Te's site"}, "method": {"name": "HSE06 supercell at one k-point, with the atoms held where r²SCAN left them after a search in PBEsol, and corrected for its size", "program": "VASP 6.6.1, with our DFT code for the band gap and the permittivities, and pydefect 0.10.1 for the correction"}, "notes": ["Charges from +1 to −1 were calculated, in a supercell of 48 atoms whose images lie 9.5 Å apart. There, at one mean-value k-point, away from Γ, VASP relaxed ten defect structures with PBEsol, and then, with r²SCAN, the best at each charge that the defect held. A relaxation stops, often at its first step in the second functional, once it is predicted to gain under 4 meV more in the first or 8 meV in the second, and that gain is counted. One that runs out of steps may have up to 50 meV left. The size correction (after Kumagai and Oba) uses a static permittivity of 23 to 28 by axis.", "Only the nearest neighbours are listed, so longer bonds may be left out.", "A shallow level's depth isn't the hybrid's own, since the model takes its mass and permittivity from the study in r²SCAN."], "caution": "Some of these results are doubtful; see the notes after them.", "structure": {"cell": {"a": 6.396, "b": 6.327, "c": 6.439, "beta": 113.39}, "sites": [["Ru", "4e", 0.215, 0.009, 0.2056], ["As", "4e", 0.1462, 0.1436, 0.8309], ["Te", "4e", 0.344, 0.6247, 0.134]], "relaxed_in": "r²SCAN", "starting_structure": "a calculated one from the Materials Project"}, "values": {"host_band_gap_eV": 1.64, "stable_charges": [1, 0], "further_charges_may_be_stable": true, "transition_levels": [{"charges": "+1/0", "above_valence_band_eV": 1.62, "below_conduction_band_eV": 0.02, "kind": "shallow donor"}]}, "ground_state": {"method": "r²SCAN", "program": "our DFT code", "energy_above_hull_meV_per_atom": 0, "magnetic_order": "none"}, "notes_on_the_results": {"notes": ["VASP then ran HSE06 on two of the defect's structures and on the perfect cell, with the atoms held. Those are the states that were stable in r²SCAN or might become so, and the hybrid hasn't tested any other charge. The valence-band top is the perfect cell's highest level, moved by r²SCAN's step from its k-point to the true top, and the gap of 1.6 eV is HSE06's by our DFT code. These values leave out spin–orbit coupling, which narrows the ground state's gap by 0.04 eV.", "As the Fermi level rises through the gap, the defect's charge goes from +1 to 0. (+1/0) is shallow: no deeper state of its electron was found, and a hydrogen-like model with a calculated band mass of 0.94 free-electron masses binds it by roughly 0.02 eV. No negative state was found to be stable in the gap.", "Counting from the valence-band top, the study from r²SCAN's energies, in the same gap, has (+1/0) shallow, about 0.02 eV from the conduction-band bottom by a hydrogen-like model.", "At a charge of +1, it has 3 Ru at 2.69 Å and 1 As at 2.88 Å, where Te had 3 Ru at 2.67 to 2.69 Å and 1 As at 2.71 Å.", "In HSE06 some of the charge is in a band at a charge of 0, so that state is left out.", "This method can miss carriers that trap themselves on low-spin Co in its oxides, so it may miss one on Ru here, and a shallow level may in truth be deep. At a charge of −1 the extra electrons spread widely from each of the search's usual starting structures that settled in PBEsol, whose conduction band lies too low. So four distorted starting structures were relaxed again at a k-point where that band lies 0.30 eV higher. None gave a settled structure with those electrons localised in the gap. A DX centre isn't ruled out.", "These further numbers aren't settled. A state at a charge of 0 isn't counted, since some of the charge is in a band. If it is counted, then by HSE06's own states, at +1 and 0, (+1/0) lies 0.10 eV below the conduction-band bottom. The energy of so spread an electron depends on the cell. At its one k-point, the perfect crystal's lowest empty level lies 0.15 eV above the conduction-band bottom, and the electron gains up to 0.14 eV by exchange with itself.", "The remaining notes are on the crystal's structure and ground state.", "Without spin–orbit coupling, a narrow gap in r²SCAN of a compound of Sb, Te, Hg or Tl can be too wide as well as too narrow."], "on_the_method": {"known_error": "Twenty donors' levels were 0.13 eV from measured ones on average, but the eight deeper than 0.1 eV were 0.3 off and the worst 1.2."}}, "run_times": {"this_property": ["Our DFT code, r²SCAN single point (12 atoms, 40 k-points): 11 s on 4 vCPUs (Intel Xeon 6975P-C).", "Our DFT code, HSE06 single point with band energies (12 atoms, 72 k-points, bands at 6 k-points): 6.1 min on 16 vCPUs (Intel Xeon).", "Our DFT code, r²SCAN single point with band energies (12 atoms, 80 k-points, bands at 4 k-points): 11 s on 4 vCPUs (Intel Xeon).", "Our DFT code, r²SCAN DFPT Γ-point phonons, permittivity and Born charges with their ground state (12 atoms, 96 k-points, further k-points of its own for the field's response): 6 s on one H100 GPU.", "pydefect, finite-size charge corrections, 10 runs: 2 to 3 s each on 4 vCPUs, summing to 23 s.", "Its runs, timed or not, include those on the perfect crystal, and the semilocal search for the defect's structures."]}}